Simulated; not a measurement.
{"formula": "RaCeCuS3", "space_group": "Cmcm", "property": "effective masses", "method": {"name": "r²SCAN+rVV10 without spin–orbit coupling or phonons, as the bare bands' conductivity masses, averaged over each edge's carriers at 300 K", "program": "The DFT code and BoltzTraP2 26.3.1"}, "notes": ["A carrier's mass is the harmonic mean over directions.", "The distance to the next band is the least at one k-point, among the states within 0.1 eV of the edge.", "Spin–orbit coupling on its heavy atoms can change the masses markedly.", "The moments are held in their order, which a real crystal may have lost at 300 K. Another order, even of nearly the same energy, can halve or double a heavy mass.", "Values are capped at 50 mₑ. A heavier mass is only rough, and the interpolation's noise can make it far too light.", "The remaining notes are on the crystal's structure and ground state.", "Nearly all the compounds of Ra from which the hull is built are copies of like elements' compounds, so a missing competing phase is likelier than usual.", "r²SCAN leaves the 4f electron of trivalent Ce at the Fermi level, which can make an insulator a metal. A partly filled 4f shell has several states in r²SCAN, and a calculation can end in one that is up to 0.1 eV per atom above the lowest.", "Beside the open 4f shell of trivalent Ce, Eu or Yb, the gap in r²SCAN+rVV10 usually opens at the 4f levels, and was 4 to 8 times too narrow in our tests on five oxides.", "r²SCAN+rVV10 can choose the wrong magnetic order, or give one to a crystal that really has none."], "caution": "Some of these results are doubtful; see the notes after them.", "structure": {"cell": {"a": 4.143, "b": 13.718, "c": 10.631}, "sites": [["Ra", "4c", 0, 0.2581, 0.25], ["Ce", "4a", 0, 0, 0], ["Cu", "4c", 0, 0.5351, 0.25], ["S", "4c", 0, 0.939, 0.25], ["S", "8f", 0, 0.3671, 0.5702]], "relaxed_in": "r²SCAN+rVV10", "starting_structure": "a guess, made by putting other elements into another crystal's structure, with its cell estimated from like compounds, by learned potentials and a fit to DFT's volumes"}, "values": {"electron_mass_mₑ": 0.64, "electron_masses_by_direction_mₑ": {"along a": 0.43, "along b": 0.72, "along c": 1.0}, "electron_density_of_states_mass_mₑ": 0.67, "effective_density_of_conduction_states_at_300_K_per_cm3": 1.4e+19, "distance_to_the_next_conduction_band_of_its_spin_eV": 0.42, "hole_mass_mₑ": "over 50", "hole_masses_by_direction_mₑ": {"along a": "over 50", "along c": "over 50", "along b": "over 50"}, "hole_density_of_states_mass_mₑ": 30, "effective_density_of_valence_states_at_300_K_per_cm3": 4e+21, "distance_to_the_next_valence_band_of_its_spin_eV": 0.0}, "ground_state": {"method": "r²SCAN+rVV10", "program": "dft", "energy_above_hull_meV_per_atom": 0, "magnetic_order": "antiferromagnetic", "kind_of_order_is_decided_in_this_method": false}, "notes_on_the_results": {"notes": ["Holes: 99 mₑ along a, 200 along c and 310 along b, with a harmonic mean of 160. Their density-of-states mass, with all bands and valleys, is 29.6 mₑ. At the edge's own wavevector, the next band of its spin lies 0.03 eV lower. Among the states within 0.1 eV of the edge, that vertical distance falls to zero.", "The gap of these bands, 0.29 eV, is well under HSE06's, 2.33, so their edges may be other states than the real ones, or have other shapes.", "The conduction band may be cerium's 4f, which r²SCAN misplaces.", "The magnetic cell is twice as large as the crystal's primitive cell. That folds the bands, so the next band can be the same one, brought from another wavevector.", "The remaining notes are on the crystal's structure and ground state.", "The magnetic order is undecided, since the lowest states are too close to rank with confidence.", "The gap depends on the order: in r²SCAN+rVV10 and on the same k-points, another state, with a net moment of 1.0 μB per formula unit, has a gap that is 0.08 eV narrower.", "The ground state's band edges weren't searched for again with spin–orbit coupling, so its gap with that may be too wide."], "on_the_method": {"known_error": "We have no test on magnets or on bands as narrow as its holes', whose masses depend strongly on the functional, and whose real carriers often hop as small polarons."}}, "run_times": {"this_property": ["r²SCAN+rVV10 single point with band energies, 7 runs (24 atoms, 72 k-points, spin-polarised): from 2.8 min (bands at 32 k-points) to 11 min (bands at 320 k-points) on 16 vCPUs, summing to 45 min.", "BoltzTraP2, band interpolation and Boltzmann transport (24 atoms, 8 bands, 342 irreducible k-points): 9 s on 4 vCPUs (Intel Xeon).", "Together these used 12 vCPU-hours."]}}